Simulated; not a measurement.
{"formula": "MgCuAu6", "space_group": "P4/mmm", "property": "orbital make-up of the electronic states", "method": {"name": "r²SCAN, with Löwdin's projections of the states", "program": "our DFT code", "known_error": "In our tests on 61 crystals, our DFT code and VASP agreed within 0.05 eV on a centre and 1 point on a share nine times in ten, but another choice of orbitals often changes a share by 10 to 60% of itself, and typically moves a centre by 0.1 eV, or by 0.3 for an early metal's d and 0.7 for a metal's p."}, "notes": ["Our DFT code projects the states on free atoms' orbitals, made orthogonal by Löwdin's method, and our own script averages over energy, so counts and shares are approximate.", "A shell's centre is the mean energy of the middle 80% of its filled states, over all its element's atoms, and its marks are the means around their 10% and 90% points. Its count includes its share of the bonds, so a formally empty shell has one too.", "Energies are from the Fermi level, and states are counted down to −12 eV. A shell may have gaps between its marks, so its centre is a mean and needn't be a level. Weight in a distant band can pull a mark far out, and the centre too.", "Densities of states are of both spins, and are converged to about 5%, except beside narrow peaks and in dips. Those at the Fermi level are averaged over about 0.1 eV, so beside a steep edge they take in its tail.", "These states are calculated without spin–orbit coupling, which would split Au 5d."], "caution": "Some of these results are doubtful; see the notes after them.", "structure": {"cell": {"a": 4.048, "c": 8.145}, "sites": [["Mg", "1a", 0, 0, 0], ["Cu", "1b", 0, 0, 0.5], ["Au", "1c", 0.5, 0.5, 0], ["Au", "1d", 0.5, 0.5, 0.5], ["Au", "4i", 0, 0.5, 0.2548]], "relaxed_in": "r²SCAN", "starting_structure": "a calculated one from the Alexandria database"}, "values": {"filled_shells": {"Cu 3d": {"electrons_per_atom": 9.8, "centre_eV": -2.29, "lower_mark_eV": -4.0, "upper_mark_eV": -1.7}, "Au 5d": {"electrons_per_atom": 9.8, "centre_eV": -4.78, "lower_mark_eV": -6.6, "upper_mark_eV": -2.7}}, "states_at_the_fermi_level_per_eV_per_atom": 0.31, "mean_states_per_eV_per_atom_in_ranges_from_the_fermi_level": {"−1.5 to 0 eV": 0.28, "−0.3 to 0 eV": 0.31, "0 to 0.3 eV": 0.3, "0 to 1.5 eV": 0.28}, "shares_at_the_fermi_level_percent": {"Au 5d": 25, "Cu 3d": 3, "the rest": 72}, "states_at_the_fermi_level_per_eV_per_atom_of_its_element": {"Cu 3d": 0.068, "Au 5d": 0.1}}, "ground_state": {"method": "r²SCAN", "program": "our DFT code", "energy_above_hull_meV_per_atom": 18, "magnetic_order": "none"}, "notes_on_the_results": {"notes": ["Within 1.5 eV of the Fermi level the density of states, per eV and atom and averaged over about 0.1 eV, is highest (0.39) at −1.30 eV. Within 1.5 eV of the Fermi level it is lowest (0.17) at −0.75 eV.", "The rest of the states lies in shells that aren't named, such as most elements' outer s, or in no orbital, as between the atoms. At the Fermi level it is so large that the named shells are a poor description. Most metals' empty p shells aren't projected on, so their neighbours' counts and shares take in part of that weight."]}, "run_times": {"this_property": ["Our DFT code, r²SCAN single point with density of states (8 atoms, 405 k-points, 2,048-point k-mesh for the density of states): 49 s on 4 vCPUs (AMD EPYC)."]}}